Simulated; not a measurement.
{"formula": "Sr2Ca3Mg", "space_group": "Cmmm", "property": "relaxed structure and formation energy", "method": {"name": "r²SCAN", "program": "dft", "known_error": "On alloys and other crystals with few anions or none in our tests, it missed measured formation enthalpies by 0.05 eV per atom and volumes by 1.5% on average. Its competing phases and elements may have used any of our builds. Put on one zero, their energies agreed within 0.13 meV per atom in nine of ten, but about one magnetic run in fifty ended in another state."}, "notes": ["A learned potential took the relaxation's first steps, and DFT finished it. No distortion of lower symmetry was looked for, except any that an order of spins or orbitals brings, so the crystal may be unstable against one.", "The hull is built from a list of measured and predicted phases of these elements, in the same method. Most of those were relaxed by a learned potential and then loosely by DFT, which in a few left the potential's cell as it was.", "The states at the Fermi level are averaged over about 0.1 eV.", "A label such as Sr1 counts that element's sites, in the structure's order.", "The formation energy is relative to fcc Sr (ferromagnetic in r²SCAN, unlike the real metal; the moments lower that metal by about 8 meV per Sr atom), fcc Ca and hcp Mg.", "Our list of phases has no other structure of this formula, so none was compared."], "values": {"formation_energy_eV_per_atom": 0.021, "energy_above_hull_meV_per_atom": 59, "cohesive_energy_eV_per_atom": 1.9, "band_gap_eV": 0.0, "states_at_fermi_level_per_eV_per_atom": 1.08, "unenhanced_sommerfeld_coefficient_mJ_per_K2_per_mol_of_atoms": 2.54, "density_g_per_cm3": 2.04, "volume_Å3_per_atom": 43.32, "magnetic_order": "none", "dimensions_of_bonding": 3, "is_polar": false, "nearest_neighbours_Å": {"Ca–Mg": 3.54, "Sr–Ca": 3.72}, "neighbours": {"Sr1": "8 Ca (4 at 4.02 and 4 at 4.34 Å) and 4 Sr at 4.14 Å [cuboctahedron]", "Sr2": "8 Ca (4 at 3.72 and 4 at 3.73 Å) and 4 Mg at 3.98 Å [distorted cuboctahedron]", "Sr3": "8 Ca (2 at 4.01, 2 at 4.07 and 4 at 4.20 Å) and 4 Sr (2 at 4.14 and 2 at 4.16 Å) [cuboctahedron]", "Ca1": "2 Mg at 3.54 Å, 6 Sr (2 at 3.72, 2 at 4.01 and 2 at 4.02 Å) and 4 Ca at 4.30 Å", "Ca2": "3 Mg (2 at 3.59 and 1 at 3.61 Å), 5 Sr at 3.73 to 4.34 Å and 5 Ca (2 at 3.88, 1 at 4.07 and 2 at 4.30 Å)", "Mg": "8 Ca (2 at 3.54, 4 at 3.59 and 2 at 3.61 Å) and 2 Sr at 3.98 Å"}, "lowest_mixture_of_other_formulas": [{"formula": "Sr2Ca", "space_group": "P-3m1", "share_of_atoms": 0.5, "formation_energy_eV_per_atom": -0.01, "structure_is_from": "our own calculations"}, {"formula": "CaMg2", "space_group": "P6_3/mmc", "share_of_atoms": 0.25, "formation_energy_eV_per_atom": -0.131, "structure_is_from": "the Materials Project"}, {"formula": "Ca", "share_of_atoms": 0.25}], "energy_above_that_mixture_meV_per_atom": 59}, "structure": {"cell": {"a": 5.861, "b": 17.613, "c": 10.072}, "sites": [["Sr", "2a", 0, 0, 0], ["Sr", "2d", 0, 0, 0.5], ["Sr", "4i", 0, 0.334, 0], ["Ca", "4l", 0, 0.5, 0.2729], ["Ca", "8n", 0, 0.1779, 0.2982], ["Mg", "4j", 0, 0.347, 0.5]], "relaxed_in": "r²SCAN", "before_relaxation": {"source": "a calculated one from the Alexandria database", "space_group": "Cmmm", "cell": {"a": 5.876, "b": 17.699, "c": 9.798}, "sites": [["Sr", "2a", 0, 0, 0], ["Sr", "2d", 0, 0, 0.5], ["Sr", "4i", 0, 0.3335, 0], ["Ca", "4l", 0, 0.5, 0.272], ["Ca", "8n", 0, 0.1777, 0.297], ["Mg", "4j", 0, 0.3471, 0.5]]}}, "notes_on_the_results": {"notes": ["No lower state came from starting with parallel or opposed spins."]}, "run_times": {"relaxation_and_ground_state": ["The learned potential PET-MAD, first guess at the structure, which DFT may not use (12 atoms): 18 s on 4 vCPUs (AMD EPYC).", "r²SCAN single point, 2 runs (12 atoms): 13 s (72 k-points, light settings) and 67 s (24 k-points, spin-polarised) on 4 vCPUs (AMD EPYC).", "r²SCAN single point, 8 runs (spin-polarised, light settings): from 12 s to 26 s (both of those: 12 atoms, 72 k-points) on 16 vCPUs (AMD EPYC), summing to 2.3 min.", "r²SCAN relaxation, 2 runs (12 atoms): 15 s (192 k-points, 4 steps) and 28 s (96 k-points, 7 steps) on 16 vCPUs (AMD EPYC).", "r²SCAN single point with band energies (12 atoms, 96 k-points, bands at 83 k-points): 20 s on 16 vCPUs (AMD EPYC).", "Together these used 60 vCPU-minutes."]}}